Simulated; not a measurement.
{"formula": "KCoScF6", "space_group": "P312", "property": "effective masses", "method": {"name": "r²SCAN+U without spin–orbit coupling or phonons, as the bare bands' conductivity masses, averaged over each edge's carriers at 300 K", "program": "The DFT code and BoltzTraP2 26.3.1"}, "notes": ["A carrier's mass is the harmonic mean over directions.", "The distance to the next band is the least at one k-point, among the states within 0.1 eV of the edge.", "A density-of-states mass is that of one band with both spins which would hold as many carriers.", "The moments are held in their order, which a real crystal may have lost at 300 K. Another order, even of nearly the same energy, can halve or double a heavy mass.", "Values are capped at 50 mₑ. A heavier mass is only rough, and the interpolation's noise can make it far too light.", "These masses can depend strongly on the U, and with the same U two codes differed by a quarter in one of our tests. Real carriers in such a crystal may hop as small polarons, which are left out.", "Coordinates of k are in the reciprocal axes of the conventional cell.", "The remaining notes are on the crystal's structure and ground state.", "In our tests on five chlorides and bromides, the gap in r²SCAN with a U was up to 1.5 eV too narrow. We have tested no fluoride, whose gap may be several eV too narrow.", "r²SCAN+U can choose the wrong magnetic order, or give one to a crystal that really has none."], "caution": "Some of these results are doubtful; see the notes after them.", "structure": {"cell": {"a": 5.454, "c": 5.619}, "sites": [["K", "1a", 0, 0, 0], ["Co", "1d", "1/3", "2/3", 0.5], ["Sc", "1f", "2/3", "1/3", 0.5], ["F", "6l", 0.3735, 0.0039, 0.6938]], "relaxed_in": "r²SCAN+U (U = 2.3 eV on Co)", "starting_structure": "a calculated one from the Alexandria database"}, "values": {"electron_mass_mₑ": "over 50", "electron_masses_by_direction_mₑ": {"in the ab plane": "over 50", "along c": "over 50"}, "electron_density_of_states_mass_mₑ": 31, "effective_density_of_conduction_states_at_300_K_per_cm3": 4.3e+21, "conduction_bottom_at": "near k = (0.67, −0.33, 0.03)", "distance_to_the_next_conduction_band_of_its_spin_eV": 0.99, "distance_to_the_conduction_bottom_of_the_other_spin_eV": 0.91, "hole_mass_mₑ": "over 50", "hole_masses_by_direction_mₑ": {"in the ab plane": "over 50", "along c": "over 50"}, "hole_density_of_states_mass_mₑ": 39, "effective_density_of_valence_states_at_300_K_per_cm3": 6e+21, "valence_top_at": "M", "distance_to_the_next_valence_band_of_its_spin_eV": 0.0, "distance_to_the_valence_top_of_the_other_spin_eV": 0.92}, "ground_state": {"method": "r²SCAN+U", "program": "dft", "energy_above_hull_meV_per_atom": 44, "magnetic_order": "ferromagnetic", "kind_of_order_is_decided_in_this_method": false}, "notes_on_the_results": {"notes": ["The conduction band comes within 0.02 eV of its bottom at M too.", "Electrons, whose edge lies at a point near k = (0.67, −0.33, 0.03): 260 mₑ in the ab plane and 760 along c, with a harmonic mean of 330. Their band comes within 0.02 eV of that edge at M, where the gap counts as direct. Their density-of-states mass, that of one band with both spins which would hold as many carriers as all their valleys do, is 31.1 mₑ. At the edge's own wavevector, the next band of its spin lies 1.02 eV higher. Among the states within 0.1 eV of the edge, that vertical distance falls to about 0.99 eV. The other spin's edge lies about 0.91 eV higher.", "Holes, whose edge lies at M: 260 mₑ in the ab plane and 730 along c, with a harmonic mean of 340. Their density-of-states mass, that of one band with both spins which would hold as many carriers as all their valleys do, is 38.6 mₑ. At the edge's own wavevector, the next band of its spin lies 0.06 eV lower. Among the states within 0.1 eV of the edge, that vertical distance falls to zero. The other spin's edge lies about 0.92 eV lower.", "The remaining notes are on the crystal's structure and ground state.", "The magnetic order is undecided, since the lowest states are too close to rank with confidence."], "on_the_method": {"known_error": "We have no test on magnets or on bands as narrow as its electrons' and holes', whose masses depend strongly on the functional and the U, and whose real carriers often hop as small polarons."}}, "run_times": {"this_property": ["r²SCAN+U single point with band energies, 4 runs (9 atoms, 384 k-points, spin-polarised): from 19 s (bands at 36 k-points) to 42 s (bands at 320 k-points) on 16 vCPUs (Intel Xeon), summing to 1.9 min.", "r²SCAN+U single point with band energies (9 atoms, 384 k-points, bands at 1 k-point, spin-polarised): 35 s on 4 vCPUs (Intel Xeon).", "BoltzTraP2, band interpolation and Boltzmann transport (9 atoms, 3 bands, 65 irreducible k-points): 3 s on 4 vCPUs (AMD EPYC).", "Together these used 33 vCPU-minutes."]}}